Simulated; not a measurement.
{"formula": "Li2VI4", "space_group": "Cmmm", "property": "altermagnetism and spin splitting", "method": {"name": "r²SCAN+U+rVV10 (U = 1 eV on V)", "program": "dft", "known_error": "Its classing of a given order agreed with a second analysis for all 137 antiferromagnets in our tests, so it is as sure as the calculated order and structure."}, "notes": ["The values leave out spin–orbit coupling.", "The remaining notes are on the crystal's structure and ground state.", "In our tests on five chlorides and bromides, the gap in r²SCAN with a U was up to 1.5 eV too narrow.", "r²SCAN+U+rVV10 can choose the wrong magnetic order, or give one to a crystal that really has none."], "structure": {"cell": {"a": 8.385, "b": 11.809, "c": 4.151}, "sites": [["Li", "4e", 0.25, 0.25, 0], ["V", "2c", 0.5, 0, 0.5], ["I", "4g", 0.2617, 0, 0], ["I", "4j", 0, 0.2563, 0.5]], "relaxed_in": "r²SCAN+U+rVV10 (U = 1 eV on V)", "starting_structure": "a calculated one, made by putting other elements into a structure from the Materials Project or the Crystallography Open Database and relaxing it with the learned potential PET-OMat"}, "values": {"is_altermagnet": false, "largest_spin_moment_within_a_sphere_μB": 2.71}, "ground_state": {"method": "r²SCAN+U+rVV10", "program": "dft", "energy_above_hull_meV_per_atom": 3, "magnetic_order": "antiferromagnetic"}, "notes_on_the_results": {"notes": ["In the calculated order, spins are parallel out to 4.15 Å, and opposed in all of the V–V pairs at 7.24 Å and in none at 8.30 Å. The real crystal's pattern can be another.", "It isn't an altermagnet, since a translation takes one spin's atoms to the other's, which makes the two spins' bands the same at every k-point. None of the orders that were searched is one."]}}